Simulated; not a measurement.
{"formula": "C12H11BrO4", "space_group": "P-1", "property": "orbital make-up of the electronic states", "method": {"name": "r²SCAN+rVV10, with Löwdin's projections of the states", "program": "our DFT code", "known_error": "In our tests on 61 crystals, our DFT code and VASP agreed within 0.05 eV on a centre and 1 point on a share nine times in ten, but another choice of orbitals often changes a share by 10 to 60% of itself, and typically moves a centre by 0.1 eV, or by 0.3 for an early metal's d and 0.7 for a metal's p."}, "notes": ["Our DFT code projects the states on free atoms' orbitals, made orthogonal by Löwdin's method, and our own script averages over energy, so counts and shares are approximate.", "A shell's centre is the mean energy of the middle 80% of its filled states, over all its element's atoms, and its marks are the means around their 10% and 90% points. Its count includes its share of the bonds, so a formally empty shell has one too.", "What a shell has below the lowest energy that is counted, as in the 2s bands of N, O and F, is left out, so its count can be short.", "Energies are from the valence-band top, and states are counted down to −12 eV. A shell may have gaps between its marks, so its centre is a mean and needn't be a level. Weight in a distant band can pull a mark far out, and the centre too.", "The shares of the highest filled and the lowest empty state are means over any states that are degenerate with them. Those within 0.3 eV can differ, since a flatter band nearby can outweigh that state.", "The rest of the states lies in shells that aren't named, such as most elements' outer s, or in no orbital, as between the atoms.", "These states are calculated without spin–orbit coupling, which would split Br 4p.", "The remaining notes are on the crystal's structure and ground state.", "In a crystal of molecules, the gap in r²SCAN+rVV10 was typically 35 to 45% narrower than by G₀W₀ in our tests."], "values": {"filled_shells": {"C 2p": {"electrons_per_atom": 2.6, "centre_eV": -5.68, "lower_mark_eV": -9.6, "upper_mark_eV": -1.8}, "H 1s": {"electrons_per_atom": 0.6, "centre_eV": -6.03, "lower_mark_eV": -9.5, "upper_mark_eV": -3.2}, "O 2p": {"electrons_per_atom": 4.3, "centre_eV": -4.94, "lower_mark_eV": -8.9, "upper_mark_eV": -1.6}, "Br 4p": {"electrons_per_atom": 5.1, "centre_eV": -2.51, "lower_mark_eV": -5.3, "upper_mark_eV": -1.7}}, "shares_within_0.3_eV_of_the_valence_band_top_percent": {"C 2p": 60, "O 2p": 31, "H 1s": 5, "Br 4p": 3, "the rest": 1}, "shares_within_0.3_eV_of_the_conduction_band_bottom_percent": {"C 2p": 77, "O 2p": 9, "Br 4p": 8, "H 1s": 1, "the rest": 5}, "shares_of_the_highest_filled_state_percent": {"C 2p": 62, "O 2p": 29, "H 1s": 4, "Br 4p": 3, "the rest": 2}, "shares_of_the_lowest_empty_state_percent": {"C 2p": 77, "O 2p": 9, "Br 4p": 8, "H 1s": 1, "the rest": 5}}, "structure": {"cell": {"a": 6.396, "b": 8.841, "c": 9.649, "alpha": 92.96, "beta": 86.37, "gamma": 98.73}, "sites": [["C", "2i", 0.0202, 0.1658, 0.3542], ["C", "2i", 0.0321, 0.0448, 0.82], ["C", "2i", 0.0931, 0.9081, 0.757], ["C", "2i", 0.1343, 0.9008, 0.2322], ["C", "2i", 0.1865, 0.1059, 0.4075], ["C", "2i", 0.2047, 0.4249, 0.0575], ["C", "2i", 0.2403, 0.9724, 0.3445], ["C", "2i", 0.2675, 0.8557, 0.8182], ["C", "2i", 0.3797, 0.6523, 0.6479], ["C", "2i", 0.392, 0.7669, 0.2745], ["C", "2i", 0.3876, 0.7444, 0.7792], ["C", "2i", 0.4497, 0.2745, 0.1234], ["H", "2i", 0.0154, 0.7256, 0.6014], ["H", "2i", 0.0699, 0.3337, 0.0682], ["H", "2i", 0.1155, 0.1023, 0.9068], ["H", "2i", 0.1576, 0.5349, 0.0887], ["H", "2i", 0.2692, 0.1612, 0.4952], ["H", "2i", 0.2706, 0.4241, 0.9506], ["H", "2i", 0.3142, 0.9186, 0.914], ["H", "2i", 0.3246, 0.7108, 0.5643], ["H", "2i", 0.3622, 0.6588, 0.3278], ["H", "2i", 0.4711, 0.3875, 0.3827], ["H", "2i", 0.5414, 0.779, 0.2121], ["O", "2i", 0.2218, 0.7746, 0.1871], ["O", "2i", 0.3636, 0.4033, 0.1511], ["O", "2i", 0.3952, 0.893, 0.376], ["O", "2i", 0.397, 0.1858, 0.0269], ["Br", "2i", 0.1759, 0.454, 0.6582]], "relaxed_in": "r²SCAN+rVV10", "starting_structure": "a measured one from the Crystallography Open Database"}, "ground_state": {"method": "r²SCAN+rVV10", "program": "our DFT code", "energy_above_hull_meV_per_atom": 271, "magnetic_order": "none"}, "notes_on_the_results": {"notes": ["The remaining notes are on the crystal's structure and ground state.", "Its volume ends 8% smaller than in the measured structure from which it began. The calculation leaves out thermal and zero-point expansion."]}, "run_times": {"this_property": ["Our DFT code, r²SCAN+rVV10 single point with density of states (56 atoms, 36 k-points, 378-point k-mesh for the density of states): 1.7 min on 16 vCPUs (AMD EPYC)."]}}